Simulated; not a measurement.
{"formula": "ZnP2O6", "space_group": "C2/c", "property": "point defect", "of": {"defect": "S on O's site", "site": ["O", "8f", 0.125, 0.0734, 0.6578]}, "method": {"name": "HSE06 supercell at one k-point, with the atoms held where r²SCAN left them after a search in PBEsol, and corrected for its size", "program": "VASP 6.6.1, with our DFT code for the band gap and the permittivities, and pydefect 0.10.1 for the correction"}, "notes": ["An electron that might trap itself beside it wasn't sought. Only the nearest neighbours are listed, so longer bonds may be left out.", "The remaining notes are on the crystal's structure and ground state.", "The gap in r²SCAN is typically 20 to 30% too narrow, by our tests."], "caution": "Some of these results are doubtful; see the notes after them.", "values": {"host_band_gap_eV": 7.08, "stable_charges": null, "transition_levels": [{"charges": "+2/0", "above_valence_band_eV": 1.58, "below_conduction_band_eV": 5.5}, {"charges": "0/-2", "above_valence_band_eV": null, "below_conduction_band_eV": null}]}, "structure": {"cell": {"a": 9.752, "b": 8.874, "c": 4.982, "beta": 108.44}, "sites": [["Zn", "4e", 0, 0.117, 0.25], ["P", "8f", 0.2132, 0.4101, 0.241], ["O", "8f", 0.125, 0.0734, 0.6578], ["O", "8f", 0.148, 0.494, 0.4584], ["O", "8f", 0.1495, 0.2571, 0.191]], "relaxed_in": "r²SCAN", "starting_structure": "a measured one from the Crystallography Open Database"}, "ground_state": {"method": "r²SCAN", "program": "our DFT code", "energy_above_hull_meV_per_atom": 0, "magnetic_order": "none"}, "notes_on_the_results": {"notes": ["Charges from +4 to −2 were calculated, in a supercell of 72 atoms whose images lie 9.8 Å apart. There, at one mean-value k-point, away from Γ, VASP relaxed 25 defect structures with PBEsol, and then, with r²SCAN, the best at each charge that the defect held. A relaxation stops, often at its first step in the second functional, once it is predicted to gain under 4 meV more in the first or 8 meV in the second, and that gain is counted. One that runs out of steps may have up to 50 meV left. The size correction (after Kumagai and Oba) uses a static permittivity of 5.6 to 7.5 by axis. Of three sites it is on the one that is lowest at a charge of 0, by 0.11 and 0.43 eV in PBEsol. Its other charges were started only there, and on another site its levels may differ.", "VASP then ran HSE06 on seven of the defect's structures and on the perfect cell, with the atoms held. Those are the states that were stable in r²SCAN or might become so, and the hybrid hasn't tested any other charge. The valence-band top is the perfect cell's highest level, moved by r²SCAN's step from its k-point to the true top, and the gap of 7.1 eV is HSE06's by our DFT code.", "The study in r²SCAN has these doubts. At a charge of −2, but for the move of the conduction-band bottom to HSE06's, electrons are bound hardly more deeply than in the perfect crystal, if at all, and may lie on the host. So that charge isn't counted. Whether a charge more negative than 0 is stable isn't known, since that turns on an energy that this method can't give. The hybrid ran only on its structures, so a level beside a charge of −2 isn't settled here either.", "As the Fermi level rises through the gap, the defect's charge seems to go from +2 to 0, then −2. (+2/0) lies 1.58 eV above the valence-band top and 5.50 eV below the conduction-band bottom. It takes more than one electron at once, but there the charge +1 lies 0.07 eV higher, so near that a negative U isn't shown. (0/−2) isn't settled, and came out 6.30 eV above the valence-band top and 0.78 eV below the conduction-band bottom. It takes more than one electron at once (negative U), and there the charge −1 lies 0.97 eV higher.", "Counting from the valence-band top, the study from r²SCAN's energies, in the same gap, has (+3/+2) at 0.01 eV; (+2/+1) at 1.37 eV; (+1/0) at 1.68 eV; (0/−2) at 6.22 eV. Not all of that study's levels are settled.", "At a charge of 0, it has 1 P at 1.96 Å and 2 Zn at 2.28 to 2.47 Å, where O had 1 P at 1.50 Å and 2 Zn at 2.05 to 2.22 Å, and lies 0.6 Å off the site. At a charge of −2, it has 1 P at 2.10 Å and 2 Zn at 2.22 to 2.32 Å, where O had 1 P at 1.50 Å and 2 Zn at 2.05 to 2.22 Å, and lies 0.5 Å off the site, and 3 O atoms have moved 0.7 to 0.9 Å off their sites. At a charge of +2, it has 1 O at 1.77 Å and 1 P at 2.13 Å, where O had 1 P at 1.50 Å, and lies 1.4 Å off the site, and one O atom has moved 1.0 Å away from the defect's site.", "At a charge of +2, HSE06 leaves a force of 0.7 eV/Å, net of any in the perfect cell, on an atom, so that state might gain up to some tenths of an eV by relaxing.", "HSE06 often makes so wide a gap too narrow, by a few tenths of an eV or, in the widest, by over 2 eV, so levels may lie further from one edge or both than is given, and one just inside the true gap may be missed."], "on_the_method": {"known_error": "This sort of defect wasn't checked systematically, but donors' levels deeper than 0.1 eV were 0.3 eV from measured ones on average, and anion vacancies' 0.5 eV."}}, "run_times": {"this_property": ["Our DFT code, r²SCAN single point (18 atoms, 48 k-points): 9 s on 4 vCPUs (AMD EPYC).", "Our DFT code, HSE06 single point with band energies (18 atoms, 30 k-points, bands at 3 k-points): 57 s on 16 vCPUs (AMD EPYC).", "Our DFT code, r²SCAN single point with band energies (18 atoms, 90 k-points, bands at 4 k-points): 16 s on 4 vCPUs (AMD EPYC).", "Our DFT code, r²SCAN DFPT Γ-point phonons, permittivity and Born charges with their ground state (18 atoms, 48 k-points, further k-points of its own for the field's response): 29 s on 16 vCPUs (AMD EPYC).", "pydefect, finite-size charge corrections, 31 runs: 2 to 3 s each on 4 vCPUs (AMD EPYC), summing to 65 s.", "Its runs, timed or not, include those on the perfect crystal, and the semilocal search for the defect's structures."]}}